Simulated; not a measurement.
{"material": "amorphous Al₀.₅Zr₀.₅O₁.₀₇N₀.₄₆ on GaN", "family": "amorphous insulators on GaN and silicon carbide", "design": {"channel": "GaN", "host": "Zr", "guest": "Al", "share": 0.5, "nitrogen": 0.3}, "what": "one periodic stack of amorphous Al₀.₅Zr₀.₅O₁.₀₇N₀.₄₆ and GaN(0001), with two interfaces", "formula": "Al24Ga120Zr24H18N144O57", "method": "Quenched from the melt with the learned potential PET-MAD, and partly relaxed in r²SCAN with the channel's inner planes held. The barriers use this stack's line-up, HSE06 edges for the channel, and dielectric-dependent PBE0 edges for the vibrating glass. The channel is two mirrored halves, whose backs are capped with hydrogen and face each other across a gap.", "check_against_measurements": {"summary": "Barriers for holes were compared with 18 photoemission values from three groups, mostly of simple oxides on GaN. A change of insulator within one group's values was 0.63 eV off, against 1.03 eV for predicting no change, but among the metal oxides alone it was hardly better than predicting no change. Barriers for electrons failed the same check (1.6 eV off, no better than no change), and oxynitrides, the interface's own dipole and the other properties are unchecked.", "properties": {"barrier for holes": {"bar": "missed, with an error in a change of 0.63 eV, where 0.5 was allowed and predicting no change gives 1.03", "least_change_taken_as_resolved": "0.65 eV"}}, "failed": {"barrier for electrons": "an error in a change of 1.63 eV, against a bar of 0.50 and 1.60 for predicting no change"}}, "known_limit": "Against 12 measured cases on GaN and SiC, ten of this method's conduction edges were within about 0.8 eV, as often high as low. MgO's was about 3 eV too low, and that of an oxide of Al and Ti 1.5 eV too high. So a change in the barrier for electrons between insulators was no better than predicting none.", "caveats": ["By our own rule, a cell is partly crystallised if its cations' strongest Bragg peak is over half a perfect crystal's. Glassy ones have 0.15 to 0.4 of it, and some lie between.", "The hybrid's gaps of these glasses can miss those of real films by about 2 eV either way. Silica's is 9.9 eV against a measured 8.9 (Afanas'ev and Stesmans, 2000), and MgO's barriers on GaN are 2.3 eV for holes and 0.1 for electrons, against a measured 1.2 and 2.8 (Supardan and colleagues, 2019)."], "against_photoemission": "This very pair wasn't compared. In the check's Al₂O₃ on GaN, the insulator's conduction edge over the channel's valence edge is 0.13 eV above the median of 3 series of measurements (whose values span 0.8 eV), and the barrier for holes is within 0.1 eV of the median of 2 series of measurements (whose values span 0.8 eV). In the check's Al₀.₆₄Ti₀.₃₆O₁.₆₈ on GaN, the insulator's conduction edge over the channel's valence edge is 1.55 eV above one group's measured value, and the barrier for holes is 0.66 eV above one group's measured value. In the check's ZrO₂ on GaN, the insulator's conduction edge over the channel's valence edge is 0.32 eV below one group's measured value, and the barrier for holes is 0.75 eV above one group's measured value. Nitrogen moves the valence edge, and this design may miss by another amount.", "quench_ps": 13.8, "partly_crystallised": false, "strongest_bragg_peak_of_the_cations": 0.293, "barriers_ev": {"electrons": 0.937, "holes": 0.305}, "r2scan_gap_at_one_k_point_ev": 1.894, "largest_force_left_ev_angstrom": 0.069, "structure_from_learned_potential": {"lattice_angstrom": [[9.567, 5.524, 0.0], [-9.567, 5.524, 0.0], [0.0, 0.0, 45.849]], "sites_fractional": [["Ga", 0.9936, 0.4977, 0.6134], ["Ga", 0.1649, 0.8377, 0.6107], ["Ga", 0.9978, 0.0084, 0.6097], ["Ga", 0.1648, 0.3383, 0.6148], ["Ga", 0.3319, 0.6727, 0.6146], ["Ga", 0.33, 0.1749, 0.6087], ["Ga", 0.4988, 0.5122, 0.6149], ["Ga", 0.668, 0.8398, 0.6157], ["Ga", 0.5034, 0.0037, 0.6095], ["Ga", 0.6664, 0.3424, 0.6086], ["Ga", 0.8343, 0.6756, 0.6122], ["Ga", 0.8301, 0.1677, 0.6106], ["N", 0.1625, 0.6666, 0.6], ["N", 0.3344, 0.0056, 0.5978], ["N", 0.1657, 0.1761, 0.5966], ["N", 0.3317, 0.5075, 0.5993], ["N", 0.4988, 0.834, 0.5989], ["N", 0.4987, 0.344, 0.598], ["N", 0.6659, 0.6738, 0.599], ["N", 0.827, 0.0015, 0.5971], ["N", 0.6652, 0.1731, 0.5964], ["N", 0.8362, 0.5085, 0.5978], ["N", 0.0004, 0.839, 0.5973], ["N", 0.9983, 0.3356, 0.5985], ["Ga", 0.1665, 0.6659, 0.5561], ["Ga", 0.3336, 0.0006, 0.5549], ["Ga", 0.166, 0.1684, 0.5547], ["Ga", 0.3332, 0.5008, 0.5565], ["Ga", 0.5002, 0.832, 0.5559], ["Ga", 0.4999, 0.3358, 0.5551], ["Ga", 0.666, 0.6677, 0.5563], ["Ga", 0.8314, 0.9992, 0.5551], ["Ga", 0.6669, 0.1673, 0.5544], ["Ga", 0.835, 0.5021, 0.5552], ["Ga", 0.9996, 0.8335, 0.555], ["Ga", 0.0006, 0.3337, 0.5558], ["N", 0.0, 0.5, 0.5414], ["N", 0.1667, 0.8333, 0.5414], ["N", 0.0, 0.0, 0.5414], ["N", 0.1667, 0.3333, 0.5414], ["N", 0.3333, 0.6667, 0.5414], ["N", 0.3333, 0.1667, 0.5414], ["N", 0.5, 0.5, 0.5414], ["N", 0.6667, 0.8333, 0.5414], ["N", 0.5, 0.0, 0.5414], ["N", 0.6667, 0.3333, 0.5414], ["N", 0.8333, 0.6667, 0.5414], ["N", 0.8333, 0.1667, 0.5414], ["Ga", 0.0, 0.5, 0.4987], ["Ga", 0.1667, 0.8333, 0.4987], ["Ga", 0.0, 0.0, 0.4987], ["Ga", 0.1667, 0.3333, 0.4987], ["Ga", 0.3333, 0.6667, 0.4987], ["Ga", 0.3333, 0.1667, 0.4987], ["Ga", 0.5, 0.5, 0.4987], ["Ga", 0.6667, 0.8333, 0.4987], ["Ga", 0.5, 0.0, 0.4987], ["Ga", 0.6667, 0.3333, 0.4987], ["Ga", 0.8333, 0.6667, 0.4987], ["Ga", 0.8333, 0.1667, 0.4987], ["N", 0.1667, 0.6667, 0.4847], ["N", 0.3333, 1.0, 0.4847], ["N", 0.1667, 0.1667, 0.4847], ["N", 0.3333, 0.5, 0.4847], ["N", 0.5, 0.8333, 0.4847], ["N", 0.5, 0.3333, 0.4847], ["N", 0.6667, 0.6667, 0.4847], ["N", 0.8333, 1.0, 0.4847], ["N", 0.6667, 0.1667, 0.4847], ["N", 0.8333, 0.5, 0.4847], ["N", 0.0, 0.8333, 0.4847], ["N", 1.0, 0.3333, 0.4847], ["Ga", 0.1667, 0.6667, 0.442], ["Ga", 0.3333, 1.0, 0.442], ["Ga", 0.1667, 0.1667, 0.442], ["Ga", 0.3333, 0.5, 0.442], ["Ga", 0.5, 0.8333, 0.442], ["Ga", 0.5, 0.3333, 0.442], ["Ga", 0.6667, 0.6667, 0.442], ["Ga", 0.8333, 1.0, 0.442], ["Ga", 0.6667, 0.1667, 0.442], ["Ga", 0.8333, 0.5, 0.442], ["Ga", 0.0, 0.8333, 0.442], ["Ga", 1.0, 0.3333, 0.442], ["N", 0.0, 0.5, 0.4281], ["N", 0.1667, 0.8333, 0.4281], ["N", 0.0, 0.0, 0.4281], ["N", 0.1667, 0.3333, 0.4281], ["N", 0.3333, 0.6667, 0.4281], ["N", 0.3333, 0.1667, 0.4281], ["N", 0.5, 0.5, 0.4281], ["N", 0.6667, 0.8333, 0.4281], ["N", 0.5, 0.0, 0.4281], ["N", 0.6667, 0.3333, 0.4281], ["N", 0.8333, 0.6667, 0.4281], ["N", 0.8333, 0.1667, 0.4281], ["Ga", 0.0, 0.5, 0.3854], ["Ga", 0.1667, 0.8333, 0.3854], ["Ga", 0.0, 0.0, 0.3854], ["Ga", 0.1667, 0.3333, 0.3854], ["Ga", 0.3333, 0.6667, 0.3854], ["Ga", 0.3333, 0.1667, 0.3854], ["Ga", 0.5, 0.5, 0.3854], ["Ga", 0.6667, 0.8333, 0.3854], ["Ga", 0.5, 0.0, 0.3854], ["Ga", 0.6667, 0.3333, 0.3854], ["Ga", 0.8333, 0.6667, 0.3854], ["Ga", 0.8333, 0.1667, 0.3854], ["N", 0.1667, 0.6667, 0.3714], ["N", 0.3333, 1.0, 0.3714], ["N", 0.1667, 0.1667, 0.3714], ["N", 0.3333, 0.5, 0.3714], ["N", 0.5, 0.8333, 0.3714], ["N", 0.5, 0.3333, 0.3714], ["N", 0.6667, 0.6667, 0.3714], ["N", 0.8333, 1.0, 0.3714], ["N", 0.6667, 0.1667, 0.3714], ["N", 0.8333, 0.5, 0.3714], ["N", 0.0, 0.8333, 0.3714], ["N", 1.0, 0.3333, 0.3714], ["H", 0.3333, 1.0, 0.3492], ["H", 0.1667, 0.1667, 0.3492], ["H", 0.3333, 0.5, 0.3492], ["H", 0.5, 0.8333, 0.3492], ["H", 0.6667, 0.6667, 0.3492], ["H", 0.6667, 0.1667, 0.3492], ["H", 0.8333, 0.5, 0.3492], ["H", 0.0, 0.8333, 0.3492], ["H", 1.0, 0.3333, 0.3492], ["Ga", 0.0013, 0.5085, 0.9959], ["Ga", 0.1728, 0.8317, 0.0022], ["Ga", 0.9997, 0.9943, 0.0002], ["Ga", 0.1734, 0.3345, 0.9985], ["Ga", 0.3337, 0.6638, 0.0016], ["Ga", 0.3358, 0.1602, 0.0], ["Ga", 0.5034, 0.4937, 0.0024], ["Ga", 0.6654, 0.8277, 0.0006], ["Ga", 0.4978, 0.9906, 0.0018], ["Ga", 0.6687, 0.3265, 0.0007], ["Ga", 0.8282, 0.6626, 0.0009], ["Ga", 0.8332, 0.161, 0.9985], ["N", 0.1663, 0.6615, 0.0146], ["N", 0.3366, 0.9989, 0.0159], ["N", 0.1686, 0.165, 0.0129], ["N", 0.3362, 0.4962, 0.0142], ["N", 0.5009, 0.8274, 0.0155], ["N", 0.5014, 0.3257, 0.0148], ["N", 0.6651, 0.6635, 0.0155], ["N", 0.8337, 0.9975, 0.014], ["N", 0.6681, 0.1598, 0.0137], ["N", 0.8323, 0.4965, 0.0133], ["N", 0.9996, 0.8281, 0.0143], ["N", 0.0017, 0.3352, 0.0097], ["Ga", 0.166, 0.6654, 0.0568], ["Ga", 0.3339, 0.0003, 0.0576], ["Ga", 0.1672, 0.1667, 0.0561], ["Ga", 0.3336, 0.4993, 0.0568], ["Ga", 0.5003, 0.8325, 0.0574], ["Ga", 0.5001, 0.3318, 0.057], ["Ga", 0.6668, 0.6668, 0.0574], ["Ga", 0.8334, 0.9999, 0.0565], ["Ga", 0.6671, 0.1656, 0.0566], ["Ga", 0.8338, 0.4998, 0.0562], ["Ga", 0.9998, 0.8328, 0.0567], ["Ga", 0.0004, 0.3343, 0.055], ["N", 0.0, 0.5, 0.0706], ["N", 0.1667, 0.8333, 0.0706], ["N", 0.0, 0.0, 0.0706], ["N", 0.1667, 0.3333, 0.0706], ["N", 0.3333, 0.6667, 0.0706], ["N", 0.3333, 0.1667, 0.0706], ["N", 0.5, 0.5, 0.0706], ["N", 0.6667, 0.8333, 0.0706], ["N", 0.5, 0.0, 0.0706], ["N", 0.6667, 0.3333, 0.0706], ["N", 0.8333, 0.6667, 0.0706], ["N", 0.8333, 0.1667, 0.0706], ["Ga", 0.0, 0.5, 0.1133], ["Ga", 0.1667, 0.8333, 0.1133], ["Ga", 0.0, 0.0, 0.1133], ["Ga", 0.1667, 0.3333, 0.1133], ["Ga", 0.3333, 0.6667, 0.1133], ["Ga", 0.3333, 0.1667, 0.1133], ["Ga", 0.5, 0.5, 0.1133], ["Ga", 0.6667, 0.8333, 0.1133], ["Ga", 0.5, 0.0, 0.1133], ["Ga", 0.6667, 0.3333, 0.1133], ["Ga", 0.8333, 0.6667, 0.1133], ["Ga", 0.8333, 0.1667, 0.1133], ["N", 0.1667, 0.6667, 0.1273], ["N", 0.3333, 1.0, 0.1273], ["N", 0.1667, 0.1667, 0.1273], ["N", 0.3333, 0.5, 0.1273], ["N", 0.5, 0.8333, 0.1273], ["N", 0.5, 0.3333, 0.1273], ["N", 0.6667, 0.6667, 0.1273], ["N", 0.8333, 1.0, 0.1273], ["N", 0.6667, 0.1667, 0.1273], ["N", 0.8333, 0.5, 0.1273], ["N", 0.0, 0.8333, 0.1273], ["N", 1.0, 0.3333, 0.1273], ["Ga", 0.1667, 0.6667, 0.1699], ["Ga", 0.3333, 1.0, 0.1699], ["Ga", 0.1667, 0.1667, 0.1699], ["Ga", 0.3333, 0.5, 0.1699], ["Ga", 0.5, 0.8333, 0.1699], ["Ga", 0.5, 0.3333, 0.1699], ["Ga", 0.6667, 0.6667, 0.1699], ["Ga", 0.8333, 1.0, 0.1699], ["Ga", 0.6667, 0.1667, 0.1699], ["Ga", 0.8333, 0.5, 0.1699], ["Ga", 0.0, 0.8333, 0.1699], ["Ga", 1.0, 0.3333, 0.1699], ["N", 0.0, 0.5, 0.1839], ["N", 0.1667, 0.8333, 0.1839], ["N", 0.0, 0.0, 0.1839], ["N", 0.1667, 0.3333, 0.1839], ["N", 0.3333, 0.6667, 0.1839], ["N", 0.3333, 0.1667, 0.1839], ["N", 0.5, 0.5, 0.1839], ["N", 0.6667, 0.8333, 0.1839], ["N", 0.5, 0.0, 0.1839], ["N", 0.6667, 0.3333, 0.1839], ["N", 0.8333, 0.6667, 0.1839], ["N", 0.8333, 0.1667, 0.1839], ["Ga", 0.0, 0.5, 0.2266], ["Ga", 0.1667, 0.8333, 0.2266], ["Ga", 0.0, 0.0, 0.2266], ["Ga", 0.1667, 0.3333, 0.2266], ["Ga", 0.3333, 0.6667, 0.2266], ["Ga", 0.3333, 0.1667, 0.2266], ["Ga", 0.5, 0.5, 0.2266], ["Ga", 0.6667, 0.8333, 0.2266], ["Ga", 0.5, 0.0, 0.2266], ["Ga", 0.6667, 0.3333, 0.2266], ["Ga", 0.8333, 0.6667, 0.2266], ["Ga", 0.8333, 0.1667, 0.2266], ["N", 0.1667, 0.6667, 0.2405], ["N", 0.3333, 1.0, 0.2405], ["N", 0.1667, 0.1667, 0.2405], ["N", 0.3333, 0.5, 0.2405], ["N", 0.5, 0.8333, 0.2405], ["N", 0.5, 0.3333, 0.2405], ["N", 0.6667, 0.6667, 0.2405], ["N", 0.8333, 1.0, 0.2405], ["N", 0.6667, 0.1667, 0.2405], ["N", 0.8333, 0.5, 0.2405], ["N", 0.0, 0.8333, 0.2405], ["N", 1.0, 0.3333, 0.2405], ["H", 0.3333, 1.0, 0.2628], ["H", 0.1667, 0.1667, 0.2628], ["H", 0.3333, 0.5, 0.2628], ["H", 0.5, 0.8333, 0.2628], ["H", 0.6667, 0.6667, 0.2628], ["H", 0.6667, 0.1667, 0.2628], ["H", 0.8333, 0.5, 0.2628], ["H", 0.0, 0.8333, 0.2628], ["H", 1.0, 0.3333, 0.2628], ["Zr", 0.5079, 0.7137, 0.6847], ["O", 0.3137, 0.5091, 0.7042], ["Zr", 0.3476, 0.9939, 0.9364], ["O", 0.7358, 0.8863, 0.7816], ["Zr", 0.4841, 0.1542, 0.6697], ["N", 0.6288, 0.6718, 0.7119], ["N", 0.7683, 0.3702, 0.802], ["O", 0.2194, 0.2366, 0.8343], ["O", 0.0982, 0.1742, 0.9025], ["N", 0.3379, 0.0416, 0.8209], ["O", 0.818, 0.6444, 0.8101], ["O", 0.1605, 0.9372, 0.7431], ["Al", 0.1845, 0.0631, 0.8258], ["O", 0.5828, 0.0867, 0.9163], ["O", 0.9847, 0.6225, 0.7607], ["Zr", 0.1637, 0.1503, 0.9389], ["Zr", 0.5663, 0.0523, 0.7403], ["Al", 0.731, 0.2202, 0.9352], ["O", 0.7873, 0.4952, 0.7112], ["Al", 0.8266, 0.9796, 0.9452], ["N", 0.1708, 0.6834, 0.7037], ["N", 0.0369, 0.4279, 0.7889], ["O", 0.5379, 0.5306, 0.8593], ["O", 0.4535, 0.823, 0.8156], ["O", 0.5048, 0.3524, 0.8028], ["Al", 0.5187, 0.3242, 0.9462], ["O", 0.9648, 0.4581, 0.6557], ["Al", 0.646, 0.6378, 0.9416], ["O", 0.0389, 0.3432, 0.7165], ["O", 0.6563, 0.2956, 0.9597], ["O", 0.8604, 0.7741, 0.7494], ["N", 0.6386, 0.0996, 0.8515], ["Al", 0.9199, 0.0297, 0.7844], ["Al", 0.9117, 0.1651, 0.7264], ["O", 0.9937, 0.5592, 0.9575], ["O", 0.0174, 0.9644, 0.8056], ["Al", 0.6935, 0.4814, 0.7979], ["N", 0.0026, 0.0227, 0.6495], ["O", 0.3488, 0.922, 0.8903], ["N", 0.7906, 0.8549, 0.8492], ["Al", 0.0017, 0.9392, 0.7363], ["O", 0.8268, 0.6781, 0.6523], ["O", 0.5191, 0.0099, 0.6506], ["N", 0.1844, 0.3695, 0.6554], ["Al", 0.2949, 0.5105, 0.9358], ["N", 0.6691, 0.8199, 0.9588], ["O", 0.2427, 0.3888, 0.792], ["Zr", 0.3149, 0.6278, 0.799], ["O", 0.7142, 0.6221, 0.9043], ["O", 0.5062, 0.3314, 0.9093], ["N", 0.5907, 0.0736, 0.7911], ["Al", 0.4844, 0.3475, 0.7619], ["O", 0.9624, 0.8987, 0.699], ["Al", 0.8437, 0.2719, 0.784], ["O", 0.2293, 0.1593, 0.7038], ["O", 0.4689, 0.9447, 0.9625], ["Zr", 0.6468, 0.6968, 0.7574], ["O", 0.3266, 0.7, 0.6572], ["Zr", 0.0698, 0.3314, 0.8248], ["Zr", 0.391, 0.43, 0.8264], ["Al", 0.638, 0.3255, 0.7175], ["O", 0.2175, 0.3471, 0.9574], ["O", 0.1796, 0.8552, 0.6513], ["O", 0.5457, 0.9032, 0.7062], ["O", 0.9902, 0.4575, 0.8447], ["Zr", 0.6726, 0.9788, 0.8164], ["Zr", 0.0109, 0.778, 0.9413], ["O", 0.8073, 0.1308, 0.9565], ["Al", 0.0155, 0.5113, 0.9212], ["N", 0.8828, 0.1486, 0.806], ["O", 0.0289, 0.7424, 0.8411], ["N", 0.9911, 0.9948, 0.9587], ["N", 0.3506, 0.9968, 0.6968], ["Al", 0.8561, 0.9386, 0.6746], ["O", 0.5459, 0.8472, 0.8894], ["Al", 0.3099, 0.0847, 0.7266], ["Zr", 0.6402, 0.7331, 0.8796], ["Zr", 0.1479, 0.8441, 0.8763], ["O", 0.2774, 0.6087, 0.7549], ["O", 0.8239, 0.0507, 0.6979], ["O", 0.1502, 0.955, 0.9146], ["Zr", 0.6786, 0.5602, 0.6792], ["O", 0.7994, 0.1684, 0.6504], ["O", 0.6655, 0.3673, 0.8586], ["Al", 0.7988, 0.3137, 0.6659], ["O", 0.4946, 0.6049, 0.7941], ["Al", 0.9108, 0.808, 0.8287], ["O", 0.7877, 0.1877, 0.7487], ["O", 0.0892, 0.9819, 0.8596], ["Al", 0.6107, 0.452, 0.8839], ["N", 0.5011, 0.5347, 0.657], ["O", 0.1674, 0.5105, 0.9147], ["O", 0.8151, 0.6785, 0.9603], ["Al", 0.6714, 0.0267, 0.6755], ["O", 0.381, 0.9028, 0.7594], ["N", 0.6752, 0.8625, 0.6578], ["Zr", 0.9837, 0.5694, 0.8082], ["O", 0.2749, 0.5192, 0.8377], ["N", 0.6706, 0.2003, 0.6966], ["Al", 0.5335, 0.9984, 0.8825], ["Al", 0.2809, 0.8206, 0.6773], ["O", 0.2019, 0.736, 0.7978], ["O", 0.9424, 0.2112, 0.8618], ["Al", 0.3691, 0.916, 0.7992], ["Zr", 0.5004, 0.7986, 0.9355], ["O", 0.3368, 0.6512, 0.9617], ["Zr", 0.1384, 0.9996, 0.6724], ["N", 0.8518, 0.3526, 0.9096], ["N", 0.4804, 0.615, 0.9211], ["N", 0.0021, 0.098, 0.7495], ["Zr", 0.9483, 0.0448, 0.875], ["O", 0.5471, 0.4811, 0.9633], ["O", 0.3256, 0.1793, 0.6501], ["N", 0.3544, 0.1654, 0.9575], ["O", 0.0379, 0.6813, 0.9047], ["N", 0.6589, 0.5102, 0.76], ["Zr", 0.3304, 0.3601, 0.6802], ["Zr", 0.1992, 0.3986, 0.7489], ["Zr", 0.1357, 0.4927, 0.6826], ["Zr", 0.5604, 0.1926, 0.8215], ["O", 0.3523, 0.3582, 0.7448], ["O", 0.5229, 0.3473, 0.6933], ["N", 0.4929, 0.2013, 0.7441], ["Zr", 0.1854, 0.7432, 0.7448], ["Al", 0.8369, 0.603, 0.7429], ["O", 0.8118, 0.9348, 0.9074], ["Zr", 0.8188, 0.3099, 0.8672], ["O", 0.6738, 0.3486, 0.6493], ["N", 0.1885, 0.8516, 0.962]]}, "structure_after_r2scan": {"lattice_angstrom": [[9.567, 5.524, 0.0], [-9.567, 5.524, 0.0], [0.0, 0.0, 45.849]], "sites_fractional": [["Ga", 0.9932, 0.4958, 0.6135], ["Ga", 0.1642, 0.8354, 0.6106], ["Ga", 0.9977, 0.0068, 0.61], ["Ga", 0.1655, 0.3373, 0.6147], ["Ga", 0.3318, 0.671, 0.6145], ["Ga", 0.3295, 0.1731, 0.6088], ["Ga", 0.4993, 0.511, 0.6151], ["Ga", 0.6679, 0.838, 0.6157], ["Ga", 0.5029, 0.002, 0.6095], ["Ga", 0.6658, 0.3404, 0.6087], ["Ga", 0.8335, 0.6731, 0.6122], ["Ga", 0.8298, 0.1664, 0.6108], ["N", 0.1623, 0.6647, 0.5999], ["N", 0.334, 0.0039, 0.5978], ["N", 0.1655, 0.1745, 0.5967], ["N", 0.3324, 0.5066, 0.5992], ["N", 0.4987, 0.8326, 0.5988], ["N", 0.4984, 0.3424, 0.5981], ["N", 0.6661, 0.6725, 0.5988], ["N", 0.8271, 0.0006, 0.5972], ["N", 0.665, 0.1716, 0.5963], ["N", 0.8359, 0.5066, 0.5978], ["N", 0.9999, 0.8371, 0.5973], ["N", 0.998, 0.3343, 0.5986], ["Ga", 0.1663, 0.6655, 0.5562], ["Ga", 0.3336, 0.0005, 0.555], ["Ga", 0.166, 0.1684, 0.5549], ["Ga", 0.3335, 0.5008, 0.5566], ["Ga", 0.5003, 0.8319, 0.556], ["Ga", 0.4999, 0.3359, 0.5553], ["Ga", 0.666, 0.6676, 0.5563], ["Ga", 0.8314, 0.9992, 0.5553], ["Ga", 0.6669, 0.1672, 0.5545], ["Ga", 0.835, 0.502, 0.5553], ["Ga", 0.9995, 0.8334, 0.5552], ["Ga", 0.0006, 0.3335, 0.5559], ["N", 0.0, 0.5, 0.5414], ["N", 0.1667, 0.8333, 0.5414], ["N", 0.0, 0.0, 0.5414], ["N", 0.1667, 0.3333, 0.5414], ["N", 0.3333, 0.6667, 0.5414], ["N", 0.3333, 0.1667, 0.5414], ["N", 0.5, 0.5, 0.5414], ["N", 0.6667, 0.8333, 0.5414], ["N", 0.5, 0.0, 0.5414], ["N", 0.6667, 0.3333, 0.5414], ["N", 0.8333, 0.6667, 0.5414], ["N", 0.8333, 0.1667, 0.5414], ["Ga", 0.0, 0.5, 0.4987], ["Ga", 0.1667, 0.8333, 0.4987], ["Ga", 0.0, 0.0, 0.4987], ["Ga", 0.1667, 0.3333, 0.4987], ["Ga", 0.3333, 0.6667, 0.4987], ["Ga", 0.3333, 0.1667, 0.4987], ["Ga", 0.5, 0.5, 0.4987], ["Ga", 0.6667, 0.8333, 0.4987], ["Ga", 0.5, 0.0, 0.4987], ["Ga", 0.6667, 0.3333, 0.4987], ["Ga", 0.8333, 0.6667, 0.4987], ["Ga", 0.8333, 0.1667, 0.4987], ["N", 0.1667, 0.6667, 0.4847], ["N", 0.3333, 1.0, 0.4847], ["N", 0.1667, 0.1667, 0.4847], ["N", 0.3333, 0.5, 0.4847], ["N", 0.5, 0.8333, 0.4847], ["N", 0.5, 0.3333, 0.4847], ["N", 0.6667, 0.6667, 0.4847], ["N", 0.8333, 1.0, 0.4847], ["N", 0.6667, 0.1667, 0.4847], ["N", 0.8333, 0.5, 0.4847], ["N", 0.0, 0.8333, 0.4847], ["N", 1.0, 0.3333, 0.4847], ["Ga", 0.1667, 0.6667, 0.442], ["Ga", 0.3333, 1.0, 0.442], ["Ga", 0.1667, 0.1667, 0.442], ["Ga", 0.3333, 0.5, 0.442], ["Ga", 0.5, 0.8333, 0.442], ["Ga", 0.5, 0.3333, 0.442], ["Ga", 0.6667, 0.6667, 0.442], ["Ga", 0.8333, 1.0, 0.442], ["Ga", 0.6667, 0.1667, 0.442], ["Ga", 0.8333, 0.5, 0.442], ["Ga", 0.0, 0.8333, 0.442], ["Ga", 1.0, 0.3333, 0.442], ["N", 0.0, 0.5, 0.4281], ["N", 0.1667, 0.8333, 0.4281], ["N", 0.0, 0.0, 0.4281], ["N", 0.1667, 0.3333, 0.4281], ["N", 0.3333, 0.6667, 0.4281], ["N", 0.3333, 0.1667, 0.4281], ["N", 0.5, 0.5, 0.4281], ["N", 0.6667, 0.8333, 0.4281], ["N", 0.5, 0.0, 0.4281], ["N", 0.6667, 0.3333, 0.4281], ["N", 0.8333, 0.6667, 0.4281], ["N", 0.8333, 0.1667, 0.4281], ["Ga", 0.0, 0.5, 0.3854], ["Ga", 0.1667, 0.8333, 0.3854], ["Ga", 0.0, 0.0, 0.3854], ["Ga", 0.1667, 0.3333, 0.3854], ["Ga", 0.3333, 0.6667, 0.3854], ["Ga", 0.3333, 0.1667, 0.3854], ["Ga", 0.5, 0.5, 0.3854], ["Ga", 0.6667, 0.8333, 0.3854], ["Ga", 0.5, 0.0, 0.3854], ["Ga", 0.6667, 0.3333, 0.3854], ["Ga", 0.8333, 0.6667, 0.3854], ["Ga", 0.8333, 0.1667, 0.3854], ["N", 0.1667, 0.6667, 0.3714], ["N", 0.3333, 1.0, 0.3714], ["N", 0.1667, 0.1667, 0.3714], ["N", 0.3333, 0.5, 0.3714], ["N", 0.5, 0.8333, 0.3714], ["N", 0.5, 0.3333, 0.3714], ["N", 0.6667, 0.6667, 0.3714], ["N", 0.8333, 1.0, 0.3714], ["N", 0.6667, 0.1667, 0.3714], ["N", 0.8333, 0.5, 0.3714], ["N", 0.0, 0.8333, 0.3714], ["N", 1.0, 0.3333, 0.3714], ["H", 0.3333, 1.0, 0.3492], ["H", 0.1667, 0.1667, 0.3492], ["H", 0.3333, 0.5, 0.3492], ["H", 0.5, 0.8333, 0.3492], ["H", 0.6667, 0.6667, 0.3492], ["H", 0.6667, 0.1667, 0.3492], ["H", 0.8333, 0.5, 0.3492], ["H", 0.0, 0.8333, 0.3492], ["H", 1.0, 0.3333, 0.3492], ["Ga", 0.0012, 0.5074, 0.9959], ["Ga", 0.1728, 0.8309, 0.0018], ["Ga", 0.9994, 0.9937, 0.9998], ["Ga", 0.1735, 0.3336, 0.9983], ["Ga", 0.3329, 0.6622, 0.0014], ["Ga", 0.3361, 0.1597, 0.9996], ["Ga", 0.5038, 0.4927, 0.0022], ["Ga", 0.6656, 0.8267, 0.0002], ["Ga", 0.4974, 0.9893, 0.0014], ["Ga", 0.6689, 0.3258, 0.0005], ["Ga", 0.8284, 0.6617, 0.0006], ["Ga", 0.8326, 0.1601, 0.9983], ["N", 0.1663, 0.6607, 0.0146], ["N", 0.3371, 0.9984, 0.0156], ["N", 0.1688, 0.1643, 0.0129], ["N", 0.3366, 0.4954, 0.0141], ["N", 0.5007, 0.8263, 0.0152], ["N", 0.5018, 0.325, 0.0147], ["N", 0.6655, 0.6626, 0.0153], ["N", 0.8335, 0.997, 0.0138], ["N", 0.6677, 0.1588, 0.0136], ["N", 0.8325, 0.4957, 0.0132], ["N", 0.9997, 0.8275, 0.0141], ["N", 0.0016, 0.3342, 0.0097], ["Ga", 0.1661, 0.6654, 0.0567], ["Ga", 0.3339, 0.0004, 0.0573], ["Ga", 0.1672, 0.1666, 0.0559], ["Ga", 0.3337, 0.4994, 0.0567], ["Ga", 0.5003, 0.8325, 0.0571], ["Ga", 0.5001, 0.3317, 0.0569], ["Ga", 0.6669, 0.6668, 0.0572], ["Ga", 0.8332, 0.9999, 0.0563], ["Ga", 0.6669, 0.1654, 0.0564], ["Ga", 0.8338, 0.4998, 0.0561], ["Ga", 0.9998, 0.8328, 0.0566], ["Ga", 0.0003, 0.3342, 0.0549], ["N", 0.0, 0.5, 0.0706], ["N", 0.1667, 0.8333, 0.0706], ["N", 0.0, 0.0, 0.0706], ["N", 0.1667, 0.3333, 0.0706], ["N", 0.3333, 0.6667, 0.0706], ["N", 0.3333, 0.1667, 0.0706], ["N", 0.5, 0.5, 0.0706], ["N", 0.6667, 0.8333, 0.0706], ["N", 0.5, 0.0, 0.0706], ["N", 0.6667, 0.3333, 0.0706], ["N", 0.8333, 0.6667, 0.0706], ["N", 0.8333, 0.1667, 0.0706], ["Ga", 0.0, 0.5, 0.1133], ["Ga", 0.1667, 0.8333, 0.1133], ["Ga", 0.0, 0.0, 0.1133], ["Ga", 0.1667, 0.3333, 0.1133], ["Ga", 0.3333, 0.6667, 0.1133], ["Ga", 0.3333, 0.1667, 0.1133], ["Ga", 0.5, 0.5, 0.1133], ["Ga", 0.6667, 0.8333, 0.1133], ["Ga", 0.5, 0.0, 0.1133], ["Ga", 0.6667, 0.3333, 0.1133], ["Ga", 0.8333, 0.6667, 0.1133], ["Ga", 0.8333, 0.1667, 0.1133], ["N", 0.1667, 0.6667, 0.1273], ["N", 0.3333, 1.0, 0.1273], ["N", 0.1667, 0.1667, 0.1273], ["N", 0.3333, 0.5, 0.1273], ["N", 0.5, 0.8333, 0.1273], ["N", 0.5, 0.3333, 0.1273], ["N", 0.6667, 0.6667, 0.1273], ["N", 0.8333, 1.0, 0.1273], ["N", 0.6667, 0.1667, 0.1273], ["N", 0.8333, 0.5, 0.1273], ["N", 0.0, 0.8333, 0.1273], ["N", 1.0, 0.3333, 0.1273], ["Ga", 0.1667, 0.6667, 0.1699], ["Ga", 0.3333, 1.0, 0.1699], ["Ga", 0.1667, 0.1667, 0.1699], ["Ga", 0.3333, 0.5, 0.1699], ["Ga", 0.5, 0.8333, 0.1699], ["Ga", 0.5, 0.3333, 0.1699], ["Ga", 0.6667, 0.6667, 0.1699], ["Ga", 0.8333, 1.0, 0.1699], ["Ga", 0.6667, 0.1667, 0.1699], ["Ga", 0.8333, 0.5, 0.1699], ["Ga", 0.0, 0.8333, 0.1699], ["Ga", 1.0, 0.3333, 0.1699], ["N", 0.0, 0.5, 0.1839], ["N", 0.1667, 0.8333, 0.1839], ["N", 0.0, 0.0, 0.1839], ["N", 0.1667, 0.3333, 0.1839], ["N", 0.3333, 0.6667, 0.1839], ["N", 0.3333, 0.1667, 0.1839], ["N", 0.5, 0.5, 0.1839], ["N", 0.6667, 0.8333, 0.1839], ["N", 0.5, 0.0, 0.1839], ["N", 0.6667, 0.3333, 0.1839], ["N", 0.8333, 0.6667, 0.1839], ["N", 0.8333, 0.1667, 0.1839], ["Ga", 0.0, 0.5, 0.2266], ["Ga", 0.1667, 0.8333, 0.2266], ["Ga", 0.0, 0.0, 0.2266], ["Ga", 0.1667, 0.3333, 0.2266], ["Ga", 0.3333, 0.6667, 0.2266], ["Ga", 0.3333, 0.1667, 0.2266], ["Ga", 0.5, 0.5, 0.2266], ["Ga", 0.6667, 0.8333, 0.2266], ["Ga", 0.5, 0.0, 0.2266], ["Ga", 0.6667, 0.3333, 0.2266], ["Ga", 0.8333, 0.6667, 0.2266], ["Ga", 0.8333, 0.1667, 0.2266], ["N", 0.1667, 0.6667, 0.2405], ["N", 0.3333, 1.0, 0.2405], ["N", 0.1667, 0.1667, 0.2405], ["N", 0.3333, 0.5, 0.2405], ["N", 0.5, 0.8333, 0.2405], ["N", 0.5, 0.3333, 0.2405], ["N", 0.6667, 0.6667, 0.2405], ["N", 0.8333, 1.0, 0.2405], ["N", 0.6667, 0.1667, 0.2405], ["N", 0.8333, 0.5, 0.2405], ["N", 0.0, 0.8333, 0.2405], ["N", 1.0, 0.3333, 0.2405], ["H", 0.3333, 1.0, 0.2628], ["H", 0.1667, 0.1667, 0.2628], ["H", 0.3333, 0.5, 0.2628], ["H", 0.5, 0.8333, 0.2628], ["H", 0.6667, 0.6667, 0.2628], ["H", 0.6667, 0.1667, 0.2628], ["H", 0.8333, 0.5, 0.2628], ["H", 0.0, 0.8333, 0.2628], ["H", 1.0, 0.3333, 0.2628], ["Zr", 0.5072, 0.7122, 0.6853], ["O", 0.3106, 0.5023, 0.7042], ["Zr", 0.3479, 0.992, 0.9359], ["O", 0.7344, 0.8794, 0.782], ["Zr", 0.4816, 0.1493, 0.67], ["N", 0.6243, 0.6662, 0.7123], ["N", 0.7688, 0.3644, 0.8018], ["O", 0.2155, 0.2304, 0.8335], ["O", 0.1059, 0.1731, 0.9016], ["N", 0.3374, 0.0373, 0.82], ["O", 0.8176, 0.6378, 0.8099], ["O", 0.1586, 0.93, 0.7426], ["Al", 0.1834, 0.0575, 0.8254], ["O", 0.5808, 0.0874, 0.916], ["O", 0.9849, 0.6148, 0.7605], ["Zr", 0.1643, 0.1488, 0.9385], ["Zr", 0.5672, 0.05, 0.7406], ["Al", 0.7296, 0.2181, 0.935], ["O", 0.7863, 0.4907, 0.711], ["Al", 0.8262, 0.978, 0.9449], ["N", 0.1726, 0.6784, 0.7036], ["N", 0.0379, 0.4215, 0.7885], ["O", 0.5394, 0.5283, 0.8594], ["O", 0.4545, 0.8177, 0.8151], ["O", 0.5039, 0.3469, 0.8029], ["Al", 0.5194, 0.3225, 0.9458], ["O", 0.9641, 0.4544, 0.6557], ["Al", 0.6467, 0.6361, 0.9416], ["O", 0.0378, 0.3367, 0.7167], ["O", 0.6569, 0.2944, 0.9596], ["O", 0.8589, 0.7646, 0.7494], ["N", 0.6388, 0.0959, 0.8514], ["Al", 0.9176, 0.0229, 0.7846], ["Al", 0.9103, 0.1587, 0.7268], ["O", 0.9933, 0.5561, 0.9574], ["O", 0.0153, 0.9573, 0.8056], ["Al", 0.6924, 0.4744, 0.7981], ["N", 0.0029, 0.0181, 0.6497], ["O", 0.3492, 0.9191, 0.8899], ["N", 0.7921, 0.8504, 0.8495], ["Al", 0.9983, 0.9302, 0.7365], ["O", 0.8232, 0.6731, 0.6521], ["O", 0.5177, 0.0073, 0.6504], ["N", 0.1853, 0.3668, 0.6551], ["Al", 0.2931, 0.5071, 0.9357], ["N", 0.6698, 0.8168, 0.9585], ["O", 0.2449, 0.3874, 0.7921], ["Zr", 0.3149, 0.6226, 0.7992], ["O", 0.7137, 0.619, 0.9044], ["O", 0.5073, 0.3293, 0.909], ["N", 0.5875, 0.0673, 0.7912], ["Al", 0.4826, 0.3415, 0.7622], ["O", 0.9589, 0.8916, 0.6991], ["Al", 0.845, 0.2673, 0.784], ["O", 0.2283, 0.155, 0.704], ["O", 0.4684, 0.9427, 0.9621], ["Zr", 0.6465, 0.6899, 0.758], ["O", 0.3263, 0.6969, 0.6568], ["Zr", 0.0695, 0.3259, 0.8246], ["Zr", 0.3903, 0.4246, 0.8266], ["Al", 0.6359, 0.3221, 0.7177], ["O", 0.2171, 0.3445, 0.9575], ["O", 0.1778, 0.8504, 0.6511], ["O", 0.5451, 0.9011, 0.7061], ["O", 0.9899, 0.4526, 0.8444], ["Zr", 0.6723, 0.9757, 0.8166], ["Zr", 0.0109, 0.7726, 0.9411], ["O", 0.8056, 0.1288, 0.9563], ["Al", 0.0142, 0.5072, 0.921], ["N", 0.8817, 0.143, 0.8058], ["O", 0.0286, 0.7382, 0.8409], ["N", 0.991, 0.9951, 0.9584], ["N", 0.3456, 0.992, 0.6963], ["Al", 0.855, 0.9349, 0.6748], ["O", 0.5467, 0.8449, 0.8897], ["Al", 0.308, 0.0794, 0.7267], ["Zr", 0.6413, 0.7307, 0.8795], ["Zr", 0.148, 0.8399, 0.8761], ["O", 0.2782, 0.6047, 0.755], ["O", 0.8236, 0.0481, 0.6977], ["O", 0.1486, 0.9497, 0.9144], ["Zr", 0.6778, 0.5575, 0.6796], ["O", 0.7973, 0.1663, 0.6503], ["O", 0.6668, 0.3657, 0.8584], ["Al", 0.7965, 0.3107, 0.6662], ["O", 0.4953, 0.5981, 0.794], ["Al", 0.9094, 0.8008, 0.8284], ["O", 0.7869, 0.1824, 0.7489], ["O", 0.0927, 0.9791, 0.8596], ["Al", 0.6127, 0.4505, 0.8838], ["N", 0.5016, 0.5315, 0.6572], ["O", 0.1649, 0.5043, 0.9147], ["O", 0.8165, 0.6774, 0.9602], ["Al", 0.6709, 0.0248, 0.6758], ["O", 0.3812, 0.8985, 0.7589], ["N", 0.6746, 0.86, 0.6577], ["Zr", 0.9824, 0.5639, 0.8079], ["O", 0.2754, 0.5147, 0.8378], ["N", 0.6679, 0.1961, 0.6965], ["Al", 0.5337, 0.9954, 0.8826], ["Al", 0.2793, 0.8163, 0.6772], ["O", 0.2026, 0.7305, 0.7975], ["O", 0.9402, 0.2044, 0.8617], ["Al", 0.3708, 0.9117, 0.7988], ["Zr", 0.4989, 0.7928, 0.9357], ["O", 0.3331, 0.6474, 0.9616], ["Zr", 0.1364, 0.9932, 0.673], ["N", 0.8506, 0.3491, 0.9093], ["N", 0.4788, 0.6114, 0.9213], ["N", 0.9973, 0.0878, 0.7494], ["Zr", 0.9512, 0.0413, 0.8748], ["O", 0.5484, 0.4789, 0.9632], ["O", 0.325, 0.1763, 0.6501], ["N", 0.355, 0.1635, 0.9572], ["O", 0.0372, 0.6758, 0.9044], ["N", 0.6587, 0.5018, 0.76], ["Zr", 0.3292, 0.3546, 0.6804], ["Zr", 0.1999, 0.3961, 0.749], ["Zr", 0.1337, 0.4872, 0.6829], ["Zr", 0.5589, 0.1869, 0.8214], ["O", 0.3518, 0.3537, 0.745], ["O", 0.5212, 0.3431, 0.6934], ["N", 0.4913, 0.196, 0.7438], ["Zr", 0.1853, 0.7391, 0.7448], ["Al", 0.8363, 0.5946, 0.7432], ["O", 0.8151, 0.9354, 0.9073], ["Zr", 0.8185, 0.3066, 0.867], ["O", 0.6722, 0.3452, 0.6492], ["N", 0.189, 0.8494, 0.9617]]}, "definitions": "The barrier for holes is the channel's valence edge less the insulator's, and that for electrons is the insulator's conduction edge less the channel's. By our own rule, the glass's valence edge passes over one filled level for every 20 anions, which in oxides usually puts it 0.2 to 0.7 eV under the highest, and with nitrogen can put it further. Its conduction edge passes over up to as many empty levels that are spread over fewer than ten atoms.", "run_times": ["r²SCAN and HSE06 on the channel's crystal (4 atoms): 11 s on 16 vCPUs (Intel Xeon).", "melt, quench and vibrations of the glass with PET-MAD, 6 runs (111 atoms): 904 to 1,406 s each on 4 vCPUs (Intel Xeon).", "r²SCAN relaxation of the glass in the DFT code, 6 runs (111 atoms): 122 to 848 s each on 16 vCPUs (AMD EPYC, Intel Xeon).", "levels of the glass in the DFT code, once with HSE06 and twice with dielectric-dependent PBE0, 6 runs (111 atoms): 263 to 396 s each on 16 vCPUs (AMD EPYC, Intel Xeon).", "melt and quench of the insulator on the channel with PET-MAD, 10 runs (297 atoms): 745 to 3,485 s each on 16 vCPUs (AMD EPYC, Intel Xeon).", "r²SCAN relaxation of the stack in the DFT code, 10 runs (387 atoms): 355 to 824 s each on 16 vCPUs (AMD EPYC, Intel Xeon)."]}